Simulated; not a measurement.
{"formula": "TaWMo2", "space_group": "Immm", "property": "optical response and colour of a metal", "method": {"name": "r²SCAN", "program": "dft", "known_error": "In our tests on 21 metals, its reflectance near 633 nm missed the measured one by 4 percentage points in the median, but by 19 to 28 in copper, TiN and AuAl₂, and in an earlier test by 38 in VN."}, "notes": ["The spectrum is that of independent particles, without local fields or spin–orbit coupling. The free electrons' damping isn't calculated, but taken as 0.1 eV. The transitions between bands are smeared by 0.1 eV, and their lifetimes, which would smooth peaks and dips, are left out.", "A reflectance is a flat surface's at normal incidence, and the colour is that of its mirror reflection in daylight. They and ε are means over polarisations. The film is free-standing and has that mean ε, and the sunlight is AM1.5G. The sphere is far smaller than the wavelength, and a value for a range is a mean over photon energy.", "The lowest plasmon is taken as the first energy at which ε₁ rises through zero with an ε₂ under 2, or under 5 if that zero is sharp. The strongest peak of energy loss can lie far higher. Over 8 eV ε₁ often grazes zero, so the plasmon can be many eV wide, and another zero could have counted. Its energy hasn't been tested against measurement."], "caution": "The crystal's structure or ground state is in some doubt; see the notes after the results.", "structure": {"cell": {"a": 3.189, "b": 4.522, "c": 8.992}, "sites": [["Ta", "2a", 0, 0, 0], ["W", "2c", 0.5, 0.5, 0], ["Mo", "4j", 0.5, 0, 0.2532]], "relaxed_in": "r²SCAN", "starting_structure": "a calculated one from the Alexandria database"}, "values": {"unscreened_plasma_energy_of_free_electrons_eV": 7.0, "least_unscreened_plasma_energy_over_polarisations_eV": 6.69, "polarisation_of_plasmon_and_onset": "none, as they are those of the mean ε", "lowest_plasmon_eV": 10.84, "interband_onset_eV": null, "reflectance_percent": {"450 nm": 59, "550 nm": 57, "633 nm": 59, "650 nm": 60}, "permittivity_at_633_nm": {"ε1": -0.98, "ε2": 27}, "interband_ε2": {"0.5 eV": 50, "0.75 eV": 31, "1 eV": 36, "1.25 eV": 35, "1.5 eV": 32, "2 eV": 26, "3 eV": 22, "5 eV": 20}, "plasmonic_quality_−ε1/ε2_at_633_nm": 0.04, "colour_CIELAB": {"L*": 80, "a*": 2, "b*": -1, "C*": 2}, "sunlight_absorbed_by_an_opaque_piece_percent": 35, "daylight_through_a_10_nm_film_percent": 16, "width_of_hyperbolic_range_eV": 0.0, "absorption_of_a_small_sphere_in_water_um2_per_um3": {"400 to 700 nm": 10, "700 to 1350 nm": 4.0}, "mean_interband_ε2_from_800_to_2500_nm": 35}, "ground_state": {"method": "r²SCAN", "program": "dft", "energy_above_hull_meV_per_atom": 39, "magnetic_order": "none"}, "notes_on_the_results": {"notes": ["The free electrons' plasma energy is 7.00 eV (7.0 along a, 7.3 along b and 6.7 along c). The mean ε₁ first rises through zero at 2.12 eV, but with an ε₂ of 26 that is too damped to count as a plasmon. The lowest zero that is sharp, or has little loss, is the plasmon at 10.84 eV.", "Up to 8 eV, the mean ε₂ of the transitions between bands has a local peak of 22 at 4.7 eV. It is already over 1 at 0.3 eV, the lowest energy that is looked at, so no onset is given. A clear window, in which it stays under 1 just above the plasmon, is looked for only where the plasmon lies under 5 eV.", "At 633 nm, by axis, ε is −0.77 + 31i along a, −2.3 + 23i along b and 0.15 + 27i along c. Depending on the polarisation, it reflects 61% along a, 58% along b and 58% along c, a contrast of 3 points.", "The absorption of a small sphere of it in water has no strong, clear peak between 0.5 and 5 eV, but rises to 26 μm² per μm³ by 5 eV. The sphere's plasmon needs ε₁ near −3.5 and a small ε₂.", "From 4.20 eV to 4.72 eV, ε₁ is negative for one polarisation and positive for another, and that is the widest of several such stretches. But to count as hyperbolic it has to be larger in size than ε₂ in both, and no such range is 0.05 eV wide. Within that stretch it comes nearest at 4.40 eV, where ε is −0.98 + 19i along a, 1.9 + 19i along b and 2.8 + 22i along c.", "The remaining notes are on the crystal's structure and ground state.", "Another structure of this formula, one from OQMD in space group Fm-3m, lies 37 meV per atom below the crystal."]}, "run_times": {"this_property": ["r²SCAN single point with independent-particle optics (4 atoms, 960 k-points, 480-point k-mesh for the optics, 70 bands, k·p interpolation between the k-points): 2.2 min on 4 vCPUs (Intel Xeon)."]}}